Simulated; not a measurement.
{"formula": "Ca4Mg3Zn", "space_group": "P4/mmm", "property": "optical response and colour of a metal", "method": {"name": "r²SCAN", "program": "dft", "known_error": "In our tests on 21 metals, its reflectance near 633 nm missed the measured one by 4 percentage points in the median, but by 19 to 28 in copper, TiN and AuAl₂, and in an earlier test by 38 in VN."}, "notes": ["The spectrum is that of independent particles, without local fields or spin–orbit coupling. The free electrons' damping isn't calculated, but taken as 0.1 eV. The transitions between bands are smeared by 0.1 eV, and their lifetimes, which would smooth peaks and dips, are left out.", "A reflectance is a flat surface's at normal incidence, and the colour is that of its mirror reflection in daylight. They and ε are means over polarisations. The film is free-standing and has that mean ε, and the sunlight is AM1.5G. The sphere is far smaller than the wavelength, and a value for a range is a mean over photon energy.", "The lowest plasmon is taken as the first energy at which ε₁ rises through zero with an ε₂ under 2, or under 5 if that zero is sharp. The strongest peak of energy loss can lie far higher. Over 8 eV ε₁ often grazes zero, so the plasmon can be many eV wide, and another zero could have counted. Its energy hasn't been tested against measurement."], "structure": {"cell": {"a": 3.817, "c": 16.18}, "sites": [["Ca", "2g", 0, 0, 0.1303], ["Ca", "2g", 0, 0, 0.3923], ["Mg", "1c", 0.5, 0.5, 0], ["Mg", "2h", 0.5, 0.5, 0.2601], ["Zn", "1d", 0.5, 0.5, 0.5]], "relaxed_in": "r²SCAN", "starting_structure": "a calculated one from the Alexandria database"}, "values": {"unscreened_plasma_energy_of_free_electrons_eV": 5.29, "polarisation_of_plasmon_and_onset": "none, as they are those of the mean ε", "lowest_plasmon_eV": 10.25, "interband_onset_eV": null, "reflectance_percent": {"450 nm": 57, "550 nm": 59, "633 nm": 60, "650 nm": 61}, "permittivity_at_633_nm": {"ε1": -6.7, "ε2": 9.7}, "interband_ε2": {"0.5 eV": 29, "0.75 eV": 7.3, "1 eV": 4.8, "1.25 eV": 9.1, "1.5 eV": 9.4, "2 eV": 9.3, "3 eV": 5.4, "5 eV": 2.3}, "plasmonic_quality_−ε1/ε2_at_633_nm": 0.69, "colour_CIELAB": {"L*": 82, "a*": -1, "b*": 1, "C*": 1}, "sunlight_absorbed_by_an_opaque_piece_percent": 30, "daylight_through_a_10_nm_film_percent": 41, "width_of_hyperbolic_range_eV": 0.0, "absorption_of_a_small_sphere_in_water_um2_per_um3": {"400 to 700 nm": 34, "700 to 1350 nm": 7.5}, "mean_interband_ε2_from_800_to_2500_nm": 9.4}, "ground_state": {"method": "r²SCAN", "program": "dft", "energy_above_hull_meV_per_atom": 26, "magnetic_order": "none"}, "notes_on_the_results": {"notes": ["The free electrons' plasma energy is 5.29 eV (5.3 across c and 5.4 along c). With the transitions between bands, the lowest plasmon lies at 10.25 eV, where the mean ε₁ rises through zero and ε₂, with the free electrons' part, is 0.19.", "Up to 8 eV, the mean ε₂ of the transitions between bands has a local peak of 9.8 at 1.4 eV. It is already over 1 at 0.3 eV, the lowest energy that is looked at, so no onset is given. A clear window, in which it stays under 1 just above the plasmon, is looked for only where the plasmon lies under 5 eV.", "At 633 nm, depending on the polarisation, it reflects 61% across c and 58% along c, a contrast of 3 points.", "Between 0.5 and 5 eV, a small sphere of it in water absorbs with its most prominent peak at 4.36 eV, where its cross-section for each volume is 164 μm² per μm³ and ε is −2.9 + 2.3i for the polarisation that absorbs most. The sphere's plasmon needs ε₁ near −3.5 and a small ε₂."]}, "run_times": {"this_property": ["r²SCAN single point with independent-particle optics (8 atoms, 256 k-points, 128-point k-mesh for the optics, 129 bands, k·p interpolation between the k-points): 65 s on 4 vCPUs (AMD EPYC)."]}}